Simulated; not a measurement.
{"material": "amorphous Be₀.₇Ta₀.₃O₁.₄₅ on 4H-SiC", "family": "amorphous insulators on GaN and silicon carbide", "design": {"channel": "4H-SiC", "host": "Be", "guest": "Ta", "share": 0.3, "nitrogen": 0}, "what": "one cell of amorphous Be₀.₇Ta₀.₃O₁.₄₅", "formula": "Be37Ta16O77", "method": "Quenched from the melt with the learned potential PET-MAD, which also gave the vibrations, and relaxed with its cell in r²SCAN (our DFT code). The gap with vibrations is from one snapshot, so its difference from the gap at rest is noisy. A gap is at Γ. It passes over one filled level for every 20 anions, and up to as many empty ones that are spread over fewer than ten atoms. The optical permittivity is from r²SCAN in VASP.", "check_against_measurements": {"summary": "Barriers for holes were compared with 18 photoemission values from three groups, mostly of simple oxides on GaN. A change of insulator within one group's values was 0.63 eV off, against 1.03 eV for predicting no change, but among the metal oxides alone it was hardly better than predicting no change. Barriers for electrons failed the same check (1.6 eV off, no better than no change), and oxynitrides, the interface's own dipole and the other properties are unchecked.", "properties": {"barrier for holes": {"bar": "missed, with an error in a change of 0.63 eV, where 0.5 was allowed and predicting no change gives 1.03", "least_change_taken_as_resolved": "0.65 eV"}}, "failed": {"barrier for electrons": "an error in a change of 1.63 eV, against a bar of 0.50 and 1.60 for predicting no change"}}, "known_limit": "Against 12 measured cases on GaN and SiC, ten of this method's conduction edges were within about 0.8 eV, as often high as low. MgO's was about 3 eV too low, and that of an oxide of Al and Ti 1.5 eV too high. So a change in the barrier for electrons between insulators was no better than predicting none.", "caveats": ["By our own rule, a cell is partly crystallised if its cations' strongest Bragg peak is over half a perfect crystal's. Glassy ones have 0.15 to 0.4 of it, and some lie between.", "The hybrid's gaps of these glasses can miss those of real films by about 2 eV either way. Silica's is 9.9 eV against a measured 8.9 (Afanas'ev and Stesmans, 2000), and MgO's barriers on GaN are 2.3 eV for holes and 0.1 for electrons, against a measured 1.2 and 2.8 (Supardan and colleagues, 2019)."], "quench_ps": 14.7, "partly_crystallised": false, "density_g_cm3": 4.76, "optical_permittivity_zz": 3.16, "gap_ev": {"r2scan": 4.105, "hse06": 5.245, "dielectric_dependent_pbe0": 6.666, "dielectric_dependent_pbe0_with_vibrations": 6.433}, "cations": {"Be": {"anions_around": 3.432, "median_bond_angstrom": 1.579}, "Ta": {"anions_around": 5.875, "median_bond_angstrom": 1.983}}, "largest_force_left_ev_angstrom": 0.024, "structure_from_learned_potential": {"lattice_angstrom": [[11.646, 0.0, 0.0], [0.0, 11.646, 0.0], [0.0, 0.0, 11.646]], "sites_fractional": [["Ta", 0.6168, 0.156, 0.6448], ["O", 0.543, 0.3004, 0.3216], ["O", 0.56, 0.9381, 0.0001], ["Be", 0.8412, 0.5757, 0.4215], ["Be", 0.9993, 0.1041, 0.4145], ["Be", 0.6396, 0.6087, 0.495], ["O", 0.0371, 0.3242, 0.9316], ["O", 0.9643, 0.5964, 0.121], ["Ta", 0.3915, 0.9098, 0.9699], ["O", 0.0358, 0.0566, 0.9615], ["O", 0.1649, 0.2854, 0.7356], ["Be", 0.8642, 0.1233, 0.2321], ["O", 0.6155, 0.8433, 0.5243], ["O", 0.7796, 0.6136, 0.7448], ["Ta", 0.6616, 0.8841, 0.6688], ["O", 0.238, 0.6182, 0.6514], ["O", 0.2817, 0.9892, 0.3333], ["O", 0.0609, 0.6683, 0.3146], ["Be", 0.9041, 0.8633, 0.9549], ["O", 0.372, 0.9166, 0.7936], ["O", 0.4275, 0.7562, 0.9399], ["O", 0.2011, 0.6418, 0.0807], ["Be", 0.4539, 0.7674, 0.2053], ["O", 0.4008, 0.1501, 0.3965], ["Ta", 0.3465, 0.026, 0.6843], ["Ta", 0.9505, 0.1794, 0.0012], ["O", 0.4261, 0.3392, 0.895], ["Be", 0.577, 0.5873, 0.0726], ["O", 0.6278, 0.6218, 0.9418], ["O", 0.3513, 0.3608, 0.4505], ["Be", 0.4343, 0.3713, 0.3391], ["O", 0.2519, 0.9963, 0.951], ["Be", 0.2062, 0.9606, 0.4547], ["Be", 0.4379, 0.6252, 0.9196], ["Ta", 0.0201, 0.3781, 0.7772], ["Ta", 0.9361, 0.4931, 0.2418], ["O", 0.5258, 0.9909, 0.3753], ["Be", 0.3015, 0.2733, 0.7075], ["Be", 0.2905, 0.1221, 0.3252], ["O", 0.0625, 0.2335, 0.1129], ["Ta", 0.3168, 0.5345, 0.1335], ["Be", 0.1468, 0.3017, 0.0262], ["Be", 0.3867, 0.2363, 0.507], ["O", 0.2858, 0.1909, 0.5915], ["Be", 0.7827, 0.1392, 0.4326], ["O", 0.5291, 0.0118, 0.6651], ["O", 0.7716, 0.6241, 0.5149], ["O", 0.2061, 0.2116, 0.2844], ["Be", 0.1291, 0.7793, 0.3483], ["O", 0.8442, 0.1673, 0.8652], ["O", 0.8434, 0.3834, 0.1783], ["O", 0.7436, 0.0219, 0.702], ["O", 0.8623, 0.3981, 0.8059], ["Be", 0.147, 0.0248, 0.0262], ["O", 0.167, 0.034, 0.1522], ["Be", 0.8074, 0.6716, 0.6309], ["Ta", 0.6252, 0.5817, 0.7649], ["Be", 0.9136, 0.8514, 0.7231], ["Ta", 0.0741, 0.72, 0.1377], ["Be", 0.5537, 0.866, 0.4076], ["Be", 0.1008, 0.1398, 0.2089], ["Be", 0.6705, 0.5577, 0.271], ["O", 0.4411, 0.1033, 0.9683], ["O", 0.1418, 0.8417, 0.4603], ["O", 0.5901, 0.581, 0.3728], ["Be", 0.864, 0.0492, 0.7826], ["O", 0.1801, 0.0363, 0.7003], ["O", 0.356, 0.4005, 0.6837], ["O", 0.81, 0.8069, 0.652], ["O", 0.8988, 0.9227, 0.8339], ["O", 0.5699, 0.7284, 0.1182], ["Be", 0.4697, 0.6509, 0.3599], ["O", 0.3992, 0.6065, 0.4698], ["O", 0.452, 0.5613, 0.8091], ["O", 0.76, 0.241, 0.6656], ["O", 0.1597, 0.8287, 0.2293], ["Be", 0.0596, 0.9809, 0.7037], ["Be", 0.4248, 0.4312, 0.7963], ["Ta", 0.6333, 0.7867, 0.9771], ["O", 0.2408, 0.4154, 0.0397], ["O", 0.752, 0.1362, 0.3046], ["O", 0.5811, 0.6082, 0.6154], ["O", 0.6467, 0.5044, 0.1498], ["Be", 0.8816, 0.1989, 0.6165], ["O", 0.244, 0.2239, 0.9741], ["O", 0.3339, 0.9661, 0.5321], ["Be", 0.4691, 0.2105, 0.8672], ["O", 0.4413, 0.5499, 0.035], ["Be", 0.5372, 0.0664, 0.0511], ["O", 0.3857, 0.6433, 0.2345], ["O", 0.0327, 0.8576, 0.6681], ["Ta", 0.3128, 0.5162, 0.5593], ["O", 0.6168, 0.7928, 0.798], ["O", 0.3375, 0.4197, 0.2541], ["O", 0.5616, 0.11, 0.1693], ["Ta", 0.5801, 0.1432, 0.3225], ["O", 0.6644, 0.1307, 0.4871], ["Be", 0.0729, 0.7906, 0.5606], ["O", 0.6318, 0.4214, 0.7743], ["O", 0.7201, 0.34, 0.9929], ["Be", 0.2431, 0.9377, 0.2095], ["O", 0.0624, 0.5253, 0.7501], ["O", 0.9752, 0.0879, 0.6917], ["Be", 0.0585, 0.5867, 0.4414], ["O", 0.9856, 0.1101, 0.2858], ["O", 0.0086, 0.8156, 0.0297], ["O", 0.9519, 0.503, 0.413], ["O", 0.0392, 0.6614, 0.5568], ["O", 0.3622, 0.164, 0.7854], ["O", 0.1172, 0.2893, 0.4779], ["O", 0.8474, 0.1214, 0.1033], ["O", 0.5968, 0.199, 0.8135], ["O", 0.1808, 0.5078, 0.4548], ["Be", 0.3969, 0.0074, 0.4147], ["Be", 0.107, 0.6083, 0.6587], ["O", 0.4971, 0.238, 0.5881], ["Be", 0.3185, 0.3308, 0.9687], ["Be", 0.3079, 0.1226, 0.9277], ["O", 0.1112, 0.0652, 0.4828], ["Be", 0.7287, 0.4075, 0.1079], ["O", 0.9782, 0.2921, 0.6405], ["O", 0.897, 0.1478, 0.4908], ["O", 0.7824, 0.8228, 0.999], ["Ta", 0.7326, 0.3045, 0.8396], ["O", 0.8005, 0.5793, 0.2954], ["O", 0.4939, 0.7822, 0.3326], ["Ta", 0.1116, 0.1815, 0.608], ["O", 0.3623, 0.8794, 0.1297], ["Ta", 0.1946, 0.3602, 0.3573], ["O", 0.0925, 0.4267, 0.2522]]}, "structure_after_r2scan": {"lattice_angstrom": [[11.392, 0.126, -0.131], [0.126, 11.558, 0.113], [-0.131, 0.113, 11.822]], "sites_fractional": [["Ta", 0.622, 0.1552, 0.6462], ["O", 0.5534, 0.2988, 0.326], ["O", 0.5681, 0.933, 0.0024], ["Be", 0.8218, 0.5658, 0.4234], ["Be", 0.0034, 0.1127, 0.4138], ["Be", 0.6071, 0.5684, 0.4931], ["O", 0.034, 0.3304, 0.9281], ["O", 0.9484, 0.6124, 0.1353], ["Ta", 0.3916, 0.9146, 0.9738], ["O", 0.028, 0.0663, 0.97], ["O", 0.1656, 0.283, 0.7374], ["Be", 0.8652, 0.1224, 0.2362], ["O", 0.6018, 0.8308, 0.5322], ["O", 0.7532, 0.6029, 0.724], ["Ta", 0.6559, 0.8807, 0.6684], ["O", 0.2494, 0.6263, 0.6495], ["O", 0.284, 0.9962, 0.3368], ["O", 0.0622, 0.6762, 0.319], ["Be", 0.909, 0.8625, 0.9467], ["O", 0.3749, 0.92, 0.7973], ["O", 0.4301, 0.7583, 0.9423], ["O", 0.192, 0.6403, 0.0834], ["Be", 0.47, 0.7647, 0.1965], ["O", 0.4052, 0.1547, 0.4042], ["Ta", 0.3471, 0.0274, 0.6848], ["Ta", 0.9383, 0.1901, 0.0085], ["O", 0.4251, 0.3367, 0.9015], ["Be", 0.5801, 0.5748, 0.064], ["O", 0.6255, 0.6105, 0.9338], ["O", 0.3692, 0.3775, 0.4569], ["Be", 0.4701, 0.4055, 0.3522], ["O", 0.2468, 0.9984, 0.9506], ["Be", 0.2086, 0.9648, 0.4562], ["Be", 0.4278, 0.6274, 0.9239], ["Ta", 0.0239, 0.3816, 0.7738], ["Ta", 0.9343, 0.4997, 0.2495], ["O", 0.5264, 0.9835, 0.3784], ["Be", 0.3044, 0.2756, 0.7082], ["Be", 0.2934, 0.1307, 0.3293], ["O", 0.0582, 0.2433, 0.1134], ["Ta", 0.316, 0.5334, 0.1344], ["Be", 0.1422, 0.305, 0.0244], ["Be", 0.3946, 0.2462, 0.5094], ["O", 0.2927, 0.196, 0.5935], ["Be", 0.7845, 0.1368, 0.436], ["O", 0.5288, 0.0124, 0.6632], ["O", 0.7372, 0.6094, 0.509], ["O", 0.2088, 0.2243, 0.2873], ["Be", 0.1341, 0.7843, 0.3485], ["O", 0.8434, 0.1596, 0.8629], ["O", 0.8559, 0.3816, 0.1825], ["O", 0.7457, 0.0161, 0.7011], ["O", 0.859, 0.4013, 0.793], ["Be", 0.1465, 0.0376, 0.0291], ["O", 0.1737, 0.0457, 0.1533], ["Be", 0.7858, 0.667, 0.617], ["Ta", 0.6024, 0.574, 0.7615], ["Be", 0.9153, 0.8479, 0.7145], ["Ta", 0.0713, 0.7271, 0.1449], ["Be", 0.5573, 0.8555, 0.4066], ["Be", 0.1044, 0.1513, 0.2109], ["Be", 0.6538, 0.5227, 0.2671], ["O", 0.442, 0.0979, 0.9704], ["O", 0.144, 0.8466, 0.4577], ["O", 0.5575, 0.5259, 0.3666], ["Be", 0.8676, 0.0471, 0.7805], ["O", 0.1796, 0.0399, 0.6983], ["O", 0.3539, 0.4017, 0.6895], ["O", 0.808, 0.798, 0.6478], ["O", 0.9095, 0.9181, 0.8257], ["O", 0.5819, 0.7145, 0.1113], ["Be", 0.4578, 0.6517, 0.3462], ["O", 0.3865, 0.6366, 0.455], ["O", 0.4328, 0.5644, 0.8144], ["O", 0.7633, 0.2425, 0.6672], ["O", 0.1653, 0.8338, 0.2304], ["Be", 0.0572, 0.986, 0.6961], ["Be", 0.412, 0.4308, 0.8045], ["Ta", 0.6331, 0.7777, 0.9702], ["O", 0.2411, 0.4132, 0.0445], ["O", 0.7544, 0.1253, 0.3105], ["O", 0.5341, 0.5578, 0.6071], ["O", 0.644, 0.4815, 0.1417], ["Be", 0.8868, 0.1995, 0.6179], ["O", 0.2402, 0.2227, 0.9753], ["O", 0.3352, 0.9671, 0.5351], ["Be", 0.4716, 0.209, 0.8675], ["O", 0.4388, 0.5481, 0.0344], ["Be", 0.5413, 0.0605, 0.0563], ["O", 0.387, 0.6521, 0.2239], ["O", 0.032, 0.8644, 0.6566], ["Ta", 0.3374, 0.533, 0.5616], ["O", 0.6082, 0.7844, 0.7903], ["O", 0.3488, 0.4296, 0.2605], ["O", 0.5576, 0.108, 0.1726], ["Ta", 0.5797, 0.1396, 0.3242], ["O", 0.6662, 0.1262, 0.4914], ["Be", 0.0745, 0.7954, 0.5552], ["O", 0.6204, 0.4181, 0.7914], ["O", 0.7566, 0.3265, 0.9925], ["Be", 0.2457, 0.9457, 0.2144], ["O", 0.0704, 0.5282, 0.7469], ["O", 0.9704, 0.0944, 0.6881], ["Be", 0.0611, 0.5932, 0.4447], ["O", 0.9906, 0.1168, 0.2873], ["O", 0.0101, 0.8232, 0.0325], ["O", 0.9481, 0.5144, 0.4174], ["O", 0.042, 0.6661, 0.556], ["O", 0.3626, 0.1637, 0.7886], ["O", 0.1263, 0.2979, 0.4777], ["O", 0.8422, 0.1221, 0.11], ["O", 0.5998, 0.1958, 0.8137], ["O", 0.1885, 0.5133, 0.4635], ["Be", 0.3997, 0.01, 0.4223], ["Be", 0.1158, 0.6101, 0.6546], ["O", 0.5043, 0.2477, 0.5917], ["Be", 0.3188, 0.3269, 0.9762], ["Be", 0.3052, 0.1244, 0.9224], ["O", 0.1153, 0.0711, 0.4843], ["Be", 0.7429, 0.3956, 0.1048], ["O", 0.9789, 0.3009, 0.6355], ["O", 0.9015, 0.1581, 0.4896], ["O", 0.7864, 0.813, 0.9798], ["Ta", 0.7396, 0.3003, 0.8367], ["O", 0.7781, 0.5601, 0.3004], ["O", 0.5247, 0.7674, 0.3214], ["Ta", 0.1137, 0.1904, 0.6028], ["O", 0.3739, 0.8824, 0.1313], ["Ta", 0.2099, 0.3741, 0.3628], ["O", 0.1003, 0.4437, 0.2591]]}, "run_times": ["r²SCAN and HSE06 on the channel's crystal in our DFT code (8 atoms): 8 s on 16 vCPUs (Intel Xeon).", "melt, quench and vibrations of the glass with PET-MAD, 6 runs (130 atoms): 1,464 to 1,588 s each on 4 vCPUs (Intel Xeon).", "r²SCAN relaxation of the glass in our DFT code, 6 runs (130 atoms): 190 to 604 s each on 16 vCPUs (AMD EPYC, Intel Xeon).", "levels of the glass in our DFT code, once with HSE06 and twice with dielectric-dependent PBE0, 6 runs (130 atoms): 199 to 455 s each on 16 vCPUs (AMD EPYC, Intel Xeon).", "melt and quench of the insulator on the channel with PET-MAD, 10 runs (295 atoms): 1,295 to 3,525 s each on 16 vCPUs (AMD EPYC, Intel Xeon).", "r²SCAN relaxation of the stack in our DFT code, 10 runs (391 atoms): 182 to 538 s each on 16 vCPUs (AMD EPYC, Intel Xeon)."]}